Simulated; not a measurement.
{"formula": "C4H10Co2Cs2O12P4", "space_group": "P2_1/c", "property": "altermagnetism and spin splitting", "method": {"name": "r²SCAN+rVV10", "program": "dft", "known_error": "Its classing of a given order agreed with a second analysis for all 137 antiferromagnets in our tests, and r²SCAN overstated the largest splitting by 40% in the one metal that we set against photoemission (Yang et al., arXiv:2405.12575)."}, "notes": ["These values belong to the calculated collinear order, which may well not be the real one, and another order would have others.", "The remaining notes are on the crystal's structure and ground state.", "Without a U, the gap in r²SCAN+rVV10 of a compound with moments on an open d shell can be several times too narrow.", "r²SCAN+rVV10 can choose the wrong magnetic order, or give one to a crystal that really has none."], "caution": "Some of these results are doubtful; see the notes after them.", "values": {"is_altermagnet": true, "largest_spin_moment_within_a_sphere_μB": 2.46, "wave_type": "d", "mean_splitting_in_the_top_1_eV_of_filled_states_eV": 0.004, "mean_splitting_in_the_bottom_1_eV_of_empty_states_eV": 0.005, "largest_splitting_in_those_filled_states_eV": 0.021, "is_clearly_below_other_sorts_of_order": false, "best_other_order_less_best_altermagnet_meV_per_magnetic_atom": 0.0}, "structure": {"cell": {"a": 8.115, "b": 9.591, "c": 10.765, "beta": 101.35}, "sites": [["Cs", "4e", 0.2425, 0.0718, 0.4154], ["Co", "4e", 0.2513, 0.7229, 0.1689], ["H", "4e", 0.0456, 0.5451, 0.6398], ["H", "4e", 0.1593, 0.0267, 0.9459], ["H", "4e", 0.2462, 0.1935, 0.717], ["H", "4e", 0.3852, 0.6216, 0.4424], ["H", "4e", 0.3962, 0.1143, 0.0512], ["C", "4e", 0.0315, 0.5124, 0.4386], ["C", "4e", 0.491, 0.5503, 0.4435], ["P", "4e", 0.0243, 0.6933, 0.3918], ["P", "4e", 0.4597, 0.0392, 0.7935], ["O", "4e", 0.0714, 0.7009, 0.2609], ["O", "4e", 0.1573, 0.2413, 0.1163], ["O", "4e", 0.1478, 0.7221, 0.9897], ["O", "4e", 0.3204, 0.1472, 0.8024], ["O", "4e", 0.3762, 0.6085, 0.7216], ["O", "4e", 0.4058, 0.5634, 0.1843]], "relaxed_in": "r²SCAN+rVV10", "starting_structure": "a measured one from the Crystallography Open Database"}, "ground_state": {"method": "r²SCAN+rVV10", "program": "dft", "energy_above_hull_meV_per_atom": 50, "magnetic_order": "antiferromagnetic"}, "notes_on_the_results": {"notes": ["In the calculated order, spins are opposed in all of the Co–Co pairs at 5.41 Å and in all at 6.29 Å. The real crystal's pattern can be another.", "It is an altermagnet, of d-wave type. No translation or inversion takes one spin's atoms to the other's, but a twofold screw rotation does. So the two spins' bands are split, with a sign that changes across two surfaces through Γ. Of the orders that were searched, the best that isn't an altermagnet lies within 0.5 meV per Co of it, which is too close to rank. That compares the best order of each sort on the structure and k-points of the search's rougher runs, and so leaves out what each gains by relaxing. An order that alternates from cell to cell is no altermagnet. For each of the 7 distinct ways to double the cell, the one that is most like this order was also run, with no atom moved from this order's own relaxed structure. The lowest of those, which alternates across the (100) planes, lies within 0.5 meV per Co of it, which is too close to rank. The energy that is given for the best other order counts the lowest of the doubled cells too.", "The splittings leave out spin–orbit coupling, and are between each band and the same band of the other spin at its k-point. A mean splitting is over a mesh of 251 k-points that is skewed to keep off the planes where symmetry allows no splitting. The largest splitting found in the top 1 eV of the filled states is 0.021 eV, between −0.11 and −0.09 eV from the valence top, at a point near k = (0.01, 0.23, 0.31). Bands are paired in order of energy, which understates a splitting where they cross. Here k is in the reciprocal axes of the conventional cell."]}, "run_times": {"this_property": ["r²SCAN+rVV10 single point with band energies (68 atoms, 54 k-points, bands at 125 k-points, spin-polarised): 3.1 min on 16 vCPUs (AMD EPYC).", "r²SCAN+rVV10 single point, 8 runs (spin-polarised): from 47 s (68 atoms, 32 k-points) to 1.9 min (136 atoms, 16 k-points) on 16 vCPUs (AMD EPYC), summing to 10 min.", "Together these used 3.6 vCPU-hours."]}}